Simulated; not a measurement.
{"formula": "Sr2Ca7", "space_group": "P-62m", "property": "plasma frequency and Fermi velocity", "method": {"name": "r²SCAN", "program": "The DFT code and BoltzTraP2 26.3.1", "known_error": "In our tests on 28 metals, its plasma frequencies missed the measured ones by 13% in the median and were mostly too high, most of all in the magnets Fe and FeSn, at 1.7 and 2.6 times the measured."}, "notes": ["BoltzTraP2 interpolated the bands from 792 irreducible k-points. The sums over the Fermi surface are at 300 K, without spin–orbit coupling. The plasma frequency is Drude's, unscreened. All electrons are taken to have one mean free path λ, which isn't calculated. Correlations that make electrons heavier are left out.", "These are the figures of the magnetic order that is given, and can change much with that order."], "caution": "The crystal's structure or ground state is in some doubt; see the notes after the results.", "structure": {"cell": {"a": 11.079, "c": 3.891}, "sites": [["Sr", "2c", "1/3", "2/3", 0], ["Ca", "1b", 0, 0, 0.5], ["Ca", "3f", 0.3073, 0, 0], ["Ca", "3g", 0.6529, 0, 0.5]], "relaxed_in": "r²SCAN", "starting_structure": "a calculated one from the Alexandria database"}, "values": {"plasma_frequency_eV": 2.59, "rms_fermi_velocity_1e5_m_per_s": 3.19, "resistivity_times_mean_free_path_1e-16_ohm_m2": 25.7, "lowest_plasma_frequency_eV": 2.56, "highest_plasma_frequency_eV": 2.65, "resistivity_times_mean_free_path_along_best_axis_1e-16_ohm_m2": 25.1, "resistivity_times_mean_free_path_along_worst_axis_1e-16_ohm_m2": 26.0}, "ground_state": {"method": "r²SCAN", "program": "dft", "energy_above_hull_meV_per_atom": 47, "magnetic_order": "ferromagnetic"}, "notes_on_the_results": {"notes": ["The plasma frequency is 2.56 eV in the ab plane and 2.65 along c, with a root mean square of 2.59.", "The resistivity times λ is 26.0 × 10⁻¹⁶ Ω m² in the ab plane and 25.1 along c, with a harmonic mean of 25.7.", "The mean plasma frequency is 1.86 eV for the majority spin and 1.80 eV for the minority spin, which add in squares. In these sums the two spins have 0.44 and 0.72 states per eV and atom, with root-mean-square velocities of 3.72 and 2.81 × 10⁵ m/s. With one relaxation time, the current's spin polarisation is 4%, in favour of the majority spin.", "The remaining notes are on the crystal's structure and ground state.", "Another structure of this formula, one from Alexandria in space group P-31m, lies 24 meV per atom below the crystal.", "DFT often gives a metal weak moments that the real one lacks, so this one's may not be real."]}, "run_times": {"this_property": ["r²SCAN single point with band energies, 12 runs (9 atoms, 325 k-points, spin-polarised): from 37 s (bands at 156 k-points) to 3.2 min (bands at 792 k-points) on 16 vCPUs, summing to 20 min.", "BoltzTraP2, band interpolation and Boltzmann transport, 5 runs (9 atoms): from 7 s (21 bands, 35 irreducible k-points) to 14 s (22 bands, 792 irreducible k-points) on 4 vCPUs (AMD EPYC), summing to 53 s.", "Together these used 5.3 vCPU-hours."]}}